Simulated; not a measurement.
{"formula": "Ba7In2Se6F8", "space_group": "C2/m", "property": "pair of antisites", "of": {"defect": "Ba and In on each other's sites", "charge": 0}, "method": {"name": "r²SCAN supercell, relaxed in a fixed cell", "program": "dft", "known_error": "It wasn't checked against measurement; in our tests larger cells changed it by up to 0.52 eV, and may change it by more where the two atoms aren't neighbours or leave their sites."}, "notes": ["Only the neutral defect was calculated, though in a crystal with a gap a charged one may cost less.", "An element's sites are numbered in the order in which the structure lists them.", "The remaining notes are on the crystal's structure and ground state.", "The gap in r²SCAN is typically 20 to 30% too narrow, by our tests."], "values": {"energy_to_exchange_two_nearby_atoms_eV": null}, "structure": {"cell": {"a": 24.162, "b": 4.412, "c": 10.941, "beta": 106.85}, "sites": [["Ba", "2a", 0, 0, 0], ["Ba", "4i", 0.1721, 0, 0.24], ["Ba", "4i", 0.3654, 0, 0.0988], ["Ba", "4i", 0.4578, 0, 0.6457], ["In", "4i", 0.1716, 0, 0.624], ["Se", "4i", 0.0674, 0, 0.6336], ["Se", "4i", 0.2383, 0, 0.8496], ["Se", "4i", 0.3113, 0, 0.4994], ["F", "4i", 0.064, 0, 0.2604], ["F", "4i", 0.113, 0, 0.9968], ["F", "4i", 0.3835, 0, 0.836], ["F", "4i", 0.4766, 0, 0.1203]], "relaxed_in": "r²SCAN", "starting_structure": "a measured one from the Crystallography Open Database"}, "ground_state": {"method": "r²SCAN", "program": "dft", "energy_above_hull_meV_per_atom": 0, "magnetic_order": "none"}, "notes_on_the_results": {"notes": ["Its energy isn't settled. One F lies 7.4 Å away, about as far as the supercell reaches, yet its bond to one Ba, which is 6.9 Å from the defect, goes from 3.03 to 3.46 Å. So the distortion may be that of the defect and its copies together, and a lone one's may differ. In a supercell of 69 atoms that repeats every 10.9 Å, the calculation gave 3.57 eV for the exchange of Ba2–In (4.25 Å). A lone swap's energy in this crystal may be very different, so nothing here counts as a value. A learned potential (PET-OMat) gave DFT its first guess."]}, "run_times": {"this_property": ["The learned potential PET-OMat, relaxations of a supercell with an antisite pair (69 atoms, 6 defect positions): 2.3 min on 16 vCPUs (AMD EPYC).", "r²SCAN relaxation in a fixed cell, 5 runs (69 atoms, 6 k-points): from 33 s to 56 s (both of those: 7 steps) on 16 vCPUs (AMD EPYC), summing to 4.0 min.", "r²SCAN single point, 11 runs (69 atoms): from 41 s to 60 s (both of those: 6 k-points, spin-polarised) on 16 vCPUs (AMD EPYC), summing to 9.0 min.", "r²SCAN single point, 2 runs (23 atoms): 20 s (36 k-points) and 24 s (18 k-points) on 4 vCPUs (AMD EPYC).", "Together these used 4.1 vCPU-hours.", "Its runs, timed or not, include those on the perfect crystal."]}}